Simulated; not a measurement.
{"formula": "EuTe", "space_group": "Fm-3m", "property": "relaxed structure and ground state", "method": {"name": "PBEsol", "program": "VASP 6.6.1", "in_general": "The crystal is relaxed with density functional theory in VASP, a plane-wave PAW code, using PBEsol, a GGA functional, with spin. DFT starts from a learned potential's guess (PET-MAD or PET-OMat) where that lies near the starting structure, and from the starting structure too where the guess goes far. A few collinear magnetic orders are tried wherever a moment survives, and the relaxation keeps the starting symmetry unless such an order lowers it. All this is at 0 K, for perfectly ordered crystals, without zero-point energy, spin–orbit coupling, a Hubbard U or long-range dispersion forces. VASP gives the energies, forces and stresses, and our own optimiser moves the atoms and the cell, with the stress corrected for the finite cutoff.", "caveats": ["The ground state's runs didn't search the filling of the open d or f shell, so a state of lower energy, perhaps with a gap, may have been missed."]}, "caution": "Some of these results are doubtful; see the notes after them.", "values": {"volume_Å3_per_atom": 32.39, "density_g_per_cm3": 7.17, "formation_energy_eV_per_atom": -1.691, "band_gap_eV": 0.0, "magnetic_order": "ferromagnetic", "net_spin_moment_μB_per_formula_unit": 6.97, "largest_atomic_spin_moment_μB": 6.78}, "structure": {"cell": {"a": 6.375}, "sites": [["Eu", "4a", 0, 0, 0], ["Te", "4b", 0.5, 0.5, 0.5]], "relaxed_in": "PBEsol", "starting_structure": "a measured one from the Crystallography Open Database", "before_relaxation": {"space_group": "Fm-3m", "cell": {"a": 6.572}, "sites": [["Eu", "4a", 0, 0, 0], ["Te", "4b", 0.5, 0.5, 0.5]]}}, "measured": ["Measured at an unlisted temperature: a = 6.572 Å (Klemm and Senff, Zeitschrift für anorganische und allgemeine Chemie, 1939; COD 1010578). Cells that old were often given in kX units, and so may be 0.2% too short. The relaxed volume is 8.7% smaller."], "notes_on_the_results": {"notes": ["Relaxed EuTe: space group Fm-3m, 2 atoms in the primitive cell, 32.39 Å³ per atom, 7.17 g/cm³", "Neighbours: Eu has 6 Te at 3.19 Å [EuTe₆ octahedron]. Te has 6 Eu at 3.19 Å.", "Formation energy: −1.691 eV per atom, from hcp Eu (space group P6_3/mmc, ferromagnetic in PBEsol; PBEsol puts this form 12 meV per atom lower than bcc Eu) and trigonal Te (space group P3_121).", "Magnetism: ferromagnetic, with a net moment of 6.97 μB per formula unit (μ₀M = 1.253 T). The pairs that Te bridges at over 140° are Eu–Te–Eu at 6.38 Å (180°). The moments within atomic spheres, whose radii are about 0.4 of each atom's shortest bond and so grow with it, are Eu 6.78, Te −0.06 μB.", "This is the lowest state found from five collinear starts. On the structure relaxed from parallel spins, rougher runs with fewer k-points give the states these energies in meV per Eu, by the share of Eu–Eu pairs that are opposed: parallel, 0; 1/4 at 4.51 Å and half at 6.38 Å, +9.2; 2/3 at 4.51 Å and none at 6.38 Å, +19.6; half at 4.51 Å and all at 6.38 Å, +21. With each relaxed and with the full k-points, the best other state of short period lies 19.2 meV per Eu higher. An order that turns over less often, as with two layers up and two down, or unevenly, as with one spin in four, lies closer to parallel spins, at +9.2 meV per Eu with the full k-points, but isn't counted as the best other state. The list leaves out further states, from +26 up.", "Band gap (PBEsol): none, as the valence and conduction bands overlap, by at least 0.47 eV. The density of states at the Fermi level, averaged over about 0.1 eV, is 0.52 per eV per atom. Its spin polarisation is 79%, in favour of the majority spin. It isn't a half-metal: the minority spin has a gap of 1.27 eV, but the Fermi level lies 0.27 eV above it. But PBEsol puts europium's filled 4f states too high, which often closes a gap, and makes what is said of the two spins unreliable. The electrons here nearly fill whole bands, so the real crystal may well be a semiconductor."], "on_the_method": {"caveats": ["The density of states at the Fermi level, averaged over about 0.1 eV, is 0.52 per eV per atom. Its spin polarisation is 79%, in favour of the majority spin. It isn't a half-metal: the minority spin has a gap of 1.27 eV, but the Fermi level lies 0.27 eV above it. But PBEsol puts europium's filled 4f states too high, which often closes a gap, and makes what is said of the two spins unreliable."]}}, "run_times": {"this_calculation": ["VASP, PBEsol single point, 9 runs (spin-polarised): from 14 s (2 atoms, 4×4×4 k-mesh, light settings) to 4.7 min (8 atoms, 432 k-points) on 16 vCPUs, summing to 11 min.", "The learned potential PET-OMat, finite-difference Hessian to precondition DFT's relaxation, 3 runs: from 8 s (2 atoms) to 9 s (4 atoms) on 4 vCPUs (AMD EPYC), summing to 25 s.", "VASP, PBEsol relaxation, 3 runs (spin-polarised): from 83 s (2 atoms, 12×12×12 k-mesh, 3 steps) to 6.2 min (4 atoms, 864 k-points, 3 steps) on 16 vCPUs, summing to 9.1 min.", "VASP, PBEsol single point with band energies (2 atoms, 12×12×12 k-mesh, bands at 77 k-points, spin-polarised): 36 s on 16 vCPUs (AMD EPYC).", "Together these used 5.6 vCPU-hours."]}}